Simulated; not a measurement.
{"formula": "Rb10Au4Se", "space_group": "R-3m", "property": "electric field gradients and quadrupole couplings", "method": {"name": "r²SCAN", "program": "dft", "known_error": "In our tests on 74 crystals, none a known magnet or with a U, 83 quadrupole couplings lay typically 10% from the measured ones, but small ones can be far off, and in four salts with nearly degenerate d orbitals Fe's Mössbauer splittings were mostly 1.6 to 3 times too large."}, "notes": ["Spin–orbit coupling is left out, which can move the gradients at and beside Au. In our tests it moved some heavy elements' by next to nothing, and Bi's in Bi₂Se₃ by over half.", "The gradients are those of the magnetic state, whose order, uneven filling of the orbitals or slight distortion can give a site a gradient or an asymmetry that the structure's symmetry forbids. An NQR line leaves out the hyperfine field of that order, which would split it.", "The remaining notes are on the crystal's structure and ground state.", "r²SCAN can give a metal moments that are too large, or that the real one lacks, and can choose the wrong order."], "caution": "Some of these results are doubtful; see the notes after them.", "values": {"sites": null}, "structure": {"cell": {"a": 5.794, "c": 72.429}, "sites": [["Rb", "6c", 0, 0, 0.0478], ["Rb", "6c", 0, 0, 0.1501], ["Rb", "6c", 0, 0, 0.25], ["Rb", "6c", 0, 0, 0.3481], ["Rb", "6c", 0, 0, 0.4494], ["Au", "6c", 0, 0, 0.2002], ["Au", "6c", 0, 0, 0.3977], ["Se", "3a", 0, 0, 0]], "relaxed_in": "r²SCAN", "starting_structure": "a calculated one from the Alexandria database"}, "ground_state": {"method": "r²SCAN", "program": "dft", "energy_above_hull_meV_per_atom": 45, "magnetic_order": "ferromagnetic", "kind_of_order_is_decided_in_this_method": false}, "notes_on_the_results": {"notes": ["The gradients are for atoms at rest. Vzz is the tensor's principal value of largest size, in 10²¹ V/m², and η its asymmetry. C_Q is the size of eQVzz/h, for ¹⁹⁷Au, which has spin 3/2 and Q = +547 mb (Stone, IAEA, INDC(NDS)-0833, 2021). A site's number counts its element's sites in the structure's order. None is given as a value, since a gradient at Au didn't settle.", "At Au1, Vzz = −1.35 along c (towards a neighbouring Rb) and η = 0, so ¹⁹⁷Au has C_Q = 17.9 MHz and its NQR line at 8.93 MHz. A coarser mesh of k-points changes it by 8%.", "The gradient at Au2 didn't settle, since its Vzz of about +1.34 changes by 0.35 on a coarser mesh of k-points.", "By Löwdin's projections, Au1's d orbitals hold 9.95 electrons, and dxy + dx²−y² − (dxz + dyz)/2 − dz² is 0.00, with z along the axis of Vzz. These counts move charge from anions to cations, so they compare only between sites with like neighbours, and to about 0.03 electron. A positive imbalance makes Vzz more positive, but uneven p orbitals, which aren't counted, often outweigh it.", "Vzz at other sites: Rb1 −3.48, Rb2 +0.17, Rb3 +0.24, Rb4 +2.51, Rb5 +0.70, Se −0.80.", "At another element's site that isn't called unsure, a coarser mesh of k-points may change the gradient by up to a quarter, or by 0.04 × 10²¹ V/m² where it is small.", "The remaining notes are on the crystal's structure and ground state.", "The magnetic order is undecided, since the lowest states are too close to rank with confidence."]}, "run_times": {"this_property": ["r²SCAN single point with electric field gradients, 2 runs (15 atoms, spin-polarised, 800 eV cutoff): 3.1 min (169 k-points) and 7.2 min (361 k-points) on 16 vCPUs (Intel Xeon).", "r²SCAN single point (15 atoms, 169 k-points, spin-polarised): 2.0 min on 16 vCPUs (Intel Xeon).", "Together these used 3.3 vCPU-hours."]}}